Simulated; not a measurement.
{"formula": "Bi2In3O8", "space_group": "C2/m", "property": "magnetic moments under pressure", "method": {"name": "r²SCAN, from cells of slightly less and more volume with the shape and atoms relaxed, at 0 K", "program": "dft", "known_error": "In our tests of r²SCAN on three strongly magnetic metals, the net moment's fall with pressure was within 12% of the measured one in two of them, but three times too small in YFe₂, and in 29 crystals whose d ln m/d ln V was 1 or more, another meta-GGA found no magnetic order in half, and typically differed by a factor of two in the rest."}, "notes": ["The values leave out spin–orbit coupling.", "The remaining notes are on the crystal's structure and ground state.", "Without a U, r²SCAN can turn an insulating oxide or halide with moments into a metal.", "r²SCAN can give a metal moments that are too large, or that the real one lacks, and can choose the wrong order."], "caution": "The crystal's structure or ground state is in some doubt; see the notes after the results.", "structure": {"cell": {"a": 11.556, "b": 6.495, "c": 5.45, "beta": 112.24}, "sites": [["Bi", "4i", 0.2865, 0, 0.835], ["In", "2a", 0, 0, 0], ["In", "4h", 0, 0.259, 0.5], ["O", "4i", 0.1056, 0, 0.4276], ["O", "4i", 0.396, 0, 0.5878], ["O", "8j", 0.1193, 0.2273, 0.9176]], "relaxed_in": "r²SCAN", "starting_structure": "a calculated one from the Alexandria database"}, "values": {"log_moment_slope_with_log_volume": 5.15, "hydrostatic_bulk_modulus_GPa": 120}, "ground_state": {"method": "r²SCAN", "program": "dft", "energy_above_hull_meV_per_atom": 101, "magnetic_order": "ferromagnetic", "kind_of_order_is_decided_in_this_method": false}, "notes_on_the_results": {"notes": ["With 2% less and more volume (steps of 0.02 in ln V), and the shape and atoms relaxed, in the same magnetic order, the pressure changes by +2.74 and −2.06 GPa, which is a bulk modulus of 120 GPa. Each 1% of volume changes a by 0.57%, b by 0.14% and c by 0.36%, and the angles too.", "The integral of the spin density's size, which is 0.06 μB per atom, changes by −8.08% when squeezed and by +12.52% when stretched, so d ln m/d ln V is 5.15. The net moment changes by −0.054 and +0.084 μB per formula unit.", "The remaining notes are on the crystal's structure and ground state.", "The magnetic order is undecided, since no order with opposed spins was tried.", "By the formula's charges, its Bi has a partly filled s shell, so in the real crystal those ions may split into two valences, and have no moments. In our tests the lowest forms of BaBiO₃, SrBiO₃ and BiO₂ had two Bi sites and no moments."]}, "run_times": {"this_property": ["r²SCAN relaxation in a fixed cell, 9 runs (13 atoms, 512 k-points, spin-polarised): from 65 s (4 steps) to 1.7 min (6 steps) on 16 vCPUs (AMD EPYC), summing to 11 min."]}}